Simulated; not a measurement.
{"material": "amorphous Ga₀.₈Al₀.₂O₁.₅ on 4H-SiC", "family": "amorphous insulators on GaN and silicon carbide", "design": {"channel": "4H-SiC", "host": "Ga", "guest": "Al", "share": 0.2, "nitrogen": 0}, "what": "one periodic stack of amorphous Ga₀.₈Al₀.₂O₁.₅ and 4H-SiC(0001), with two interfaces", "formula": "Al9Ga37C120H24O81Si120", "method": "Quenched from the melt with the learned potential PET-MAD, and partly relaxed in r²SCAN with the channel's inner planes held. The barriers use this stack's line-up, HSE06 edges for the channel, and dielectric-dependent PBE0 edges for the vibrating glass. The channel is two mirrored halves, whose backs are capped with hydrogen and face each other across a gap.", "check_against_measurements": {"summary": "Barriers for holes were compared with 18 photoemission values from three groups, mostly of simple oxides on GaN. A change of insulator within one group's values was 0.63 eV off, against 1.03 eV for predicting no change, but among the metal oxides alone it was hardly better than predicting no change. Barriers for electrons failed the same check (1.6 eV off, no better than no change), and oxynitrides, the interface's own dipole and the other properties are unchecked.", "properties": {"barrier for holes": {"bar": "missed, with an error in a change of 0.63 eV, where 0.5 was allowed and predicting no change gives 1.03", "least_change_taken_as_resolved": "0.65 eV"}}, "failed": {"barrier for electrons": "an error in a change of 1.63 eV, against a bar of 0.50 and 1.60 for predicting no change"}}, "known_limit": "Against 12 measured cases on GaN and SiC, ten of this method's conduction edges were within about 0.8 eV, as often high as low. MgO's was about 3 eV too low, and that of an oxide of Al and Ti 1.5 eV too high. So a change in the barrier for electrons between insulators was no better than predicting none.", "caveats": ["By our own rule, a cell is partly crystallised if its cations' strongest Bragg peak is over half a perfect crystal's. Glassy ones have 0.15 to 0.4 of it, and some lie between.", "The hybrid's gaps of these glasses can miss those of real films by about 2 eV either way. Silica's is 9.9 eV against a measured 8.9 (Afanas'ev and Stesmans, 2000), and MgO's barriers on GaN are 2.3 eV for holes and 0.1 for electrons, against a measured 1.2 and 2.8 (Supardan and colleagues, 2019)."], "quench_ps": 14.1, "partly_crystallised": false, "strongest_bragg_peak_of_the_cations": 0.275, "barriers_ev": {"electrons": -0.788, "holes": 2.665}, "r2scan_gap_at_one_k_point_ev": 1.809, "largest_force_left_ev_angstrom": 0.053, "structure_from_learned_potential": {"lattice_angstrom": [[9.228, 5.328, 0.0], [-9.228, 5.328, 0.0], [0.0, 0.0, 44.999]], "sites_fractional": [["Si", 0.0072, 0.5095, 0.6102], ["Si", 0.1714, 0.8389, 0.6089], ["Si", 0.0009, 0.0082, 0.6099], ["Si", 0.1704, 0.3385, 0.609], ["Si", 0.3373, 0.6705, 0.6074], ["Si", 0.3299, 0.1688, 0.6088], ["Si", 0.5033, 0.5048, 0.6092], ["Si", 0.6684, 0.8356, 0.6091], ["Si", 0.5007, 0.0063, 0.6089], ["Si", 0.6674, 0.34, 0.6085], ["Si", 0.8371, 0.6714, 0.6104], ["Si", 0.8319, 0.1723, 0.6093], ["C", 0.1709, 0.673, 0.5943], ["C", 0.3346, 0.0051, 0.5946], ["C", 0.166, 0.1711, 0.5949], ["C", 0.3364, 0.5028, 0.5944], ["C", 0.5032, 0.8395, 0.5952], ["C", 0.499, 0.3363, 0.5953], ["C", 0.6701, 0.6689, 0.5951], ["C", 0.834, 0.0055, 0.5953], ["C", 0.6673, 0.1723, 0.5947], ["C", 0.8368, 0.5052, 0.5958], ["C", 0.0025, 0.8394, 0.5963], ["C", 0.0022, 0.3379, 0.5963], ["Si", 0.1671, 0.6677, 0.5529], ["Si", 0.3334, 0.0006, 0.553], ["Si", 0.1663, 0.1673, 0.5531], ["Si", 0.3337, 0.5002, 0.5529], ["Si", 0.5008, 0.8348, 0.5532], ["Si", 0.4996, 0.3338, 0.5532], ["Si", 0.6673, 0.6667, 0.5533], ["Si", 0.8336, 0.001, 0.5534], ["Si", 0.6668, 0.1675, 0.553], ["Si", 0.8341, 0.5013, 0.5536], ["Si", 0.0, 0.8343, 0.5537], ["Si", 0.0003, 0.3339, 0.5537], ["C", 0.1667, 0.5, 0.5392], ["C", 0.3333, 0.8333, 0.5392], ["C", 0.1667, 1.0, 0.5392], ["C", 0.3333, 0.3333, 0.5392], ["C", 0.5, 0.6667, 0.5392], ["C", 0.5, 0.1667, 0.5392], ["C", 0.6667, 0.5, 0.5392], ["C", 0.8333, 0.8333, 0.5392], ["C", 0.6667, 1.0, 0.5392], ["C", 0.8333, 0.3333, 0.5392], ["C", 0.0, 0.6667, 0.5392], ["C", 0.0, 0.1667, 0.5392], ["Si", 0.1667, 0.5, 0.4971], ["Si", 0.3333, 0.8333, 0.4971], ["Si", 0.1667, 1.0, 0.4971], ["Si", 0.3333, 0.3333, 0.4971], ["Si", 0.5, 0.6667, 0.4971], ["Si", 0.5, 0.1667, 0.4971], ["Si", 0.6667, 0.5, 0.4971], ["Si", 0.8333, 0.8333, 0.4971], ["Si", 0.6667, 1.0, 0.4971], ["Si", 0.8333, 0.3333, 0.4971], ["Si", 0.0, 0.6667, 0.4971], ["Si", 0.0, 0.1667, 0.4971], ["C", 0.1667, 0.6667, 0.4831], ["C", 0.3333, 0.0, 0.4831], ["C", 0.1667, 0.1667, 0.4831], ["C", 0.3333, 0.5, 0.4831], ["C", 0.5, 0.8333, 0.4831], ["C", 0.5, 0.3333, 0.4831], ["C", 0.6667, 0.6667, 0.4831], ["C", 0.8333, 0.0, 0.4831], ["C", 0.6667, 0.1667, 0.4831], ["C", 0.8333, 0.5, 0.4831], ["C", 0.0, 0.8333, 0.4831], ["C", 0.0, 0.3333, 0.4831], ["Si", 0.1667, 0.6667, 0.4411], ["Si", 0.3333, 0.0, 0.4411], ["Si", 0.1667, 0.1667, 0.4411], ["Si", 0.3333, 0.5, 0.4411], ["Si", 0.5, 0.8333, 0.4411], ["Si", 0.5, 0.3333, 0.4411], ["Si", 0.6667, 0.6667, 0.4411], ["Si", 0.8333, 0.0, 0.4411], ["Si", 0.6667, 0.1667, 0.4411], ["Si", 0.8333, 0.5, 0.4411], ["Si", 0.0, 0.8333, 0.4411], ["Si", 0.0, 0.3333, 0.4411], ["C", 1.0, 0.5, 0.4273], ["C", 0.1667, 0.8333, 0.4273], ["C", 0.0, 0.0, 0.4273], ["C", 0.1667, 0.3333, 0.4273], ["C", 0.3333, 0.6667, 0.4273], ["C", 0.3333, 0.1667, 0.4273], ["C", 0.5, 0.5, 0.4273], ["C", 0.6667, 0.8333, 0.4273], ["C", 0.5, 1.0, 0.4273], ["C", 0.6667, 0.3333, 0.4273], ["C", 0.8333, 0.6667, 0.4273], ["C", 0.8333, 0.1667, 0.4273], ["Si", 1.0, 0.5, 0.3852], ["Si", 0.1667, 0.8333, 0.3852], ["Si", 0.0, 0.0, 0.3852], ["Si", 0.1667, 0.3333, 0.3852], ["Si", 0.3333, 0.6667, 0.3852], ["Si", 0.3333, 0.1667, 0.3852], ["Si", 0.5, 0.5, 0.3852], ["Si", 0.6667, 0.8333, 0.3852], ["Si", 0.5, 1.0, 0.3852], ["Si", 0.6667, 0.3333, 0.3852], ["Si", 0.8333, 0.6667, 0.3852], ["Si", 0.8333, 0.1667, 0.3852], ["C", 0.1667, 0.6667, 0.3712], ["C", 0.3333, 0.0, 0.3712], ["C", 0.1667, 0.1667, 0.3712], ["C", 0.3333, 0.5, 0.3712], ["C", 0.5, 0.8333, 0.3712], ["C", 0.5, 0.3333, 0.3712], ["C", 0.6667, 0.6667, 0.3712], ["C", 0.8333, 0.0, 0.3712], ["C", 0.6667, 0.1667, 0.3712], ["C", 0.8333, 0.5, 0.3712], ["C", 0.0, 0.8333, 0.3712], ["C", 0.0, 0.3333, 0.3712], ["H", 0.1667, 0.6667, 0.3474], ["H", 0.3333, 0.0, 0.3474], ["H", 0.1667, 0.1667, 0.3474], ["H", 0.3333, 0.5, 0.3474], ["H", 0.5, 0.8333, 0.3474], ["H", 0.5, 0.3333, 0.3474], ["H", 0.6667, 0.6667, 0.3474], ["H", 0.8333, 0.0, 0.3474], ["H", 0.6667, 0.1667, 0.3474], ["H", 0.8333, 0.5, 0.3474], ["H", 0.0, 0.8333, 0.3474], ["H", 0.0, 0.3333, 0.3474], ["Si", 0.9987, 0.5072, 0.9975], ["Si", 0.1705, 0.8363, 0.9993], ["Si", 0.9904, 0.9926, 0.9982], ["Si", 0.1621, 0.3307, 0.9987], ["Si", 0.3313, 0.6663, 0.0008], ["Si", 0.3249, 0.1655, 0.9985], ["Si", 0.4944, 0.4973, 0.0015], ["Si", 0.6635, 0.8308, 0.0005], ["Si", 0.4982, 0.9995, 0.0014], ["Si", 0.6613, 0.3308, 0.0008], ["Si", 0.8239, 0.6618, 0.0006], ["Si", 0.8308, 0.1647, 0.0012], ["C", 0.165, 0.6681, 0.0137], ["C", 0.332, 0.002, 0.0137], ["C", 0.1581, 0.1617, 0.0132], ["C", 0.3283, 0.4973, 0.0142], ["C", 0.4993, 0.8335, 0.0145], ["C", 0.4947, 0.33, 0.014], ["C", 0.6621, 0.6651, 0.0151], ["C", 0.8297, 0.9974, 0.0143], ["C", 0.6645, 0.1664, 0.0143], ["C", 0.8292, 0.4982, 0.0134], ["C", 0.9974, 0.8293, 0.0123], ["C", 0.9976, 0.3371, 0.0123], ["Si", 0.166, 0.6666, 0.0556], ["Si", 0.3328, 0.0003, 0.0558], ["Si", 0.1648, 0.1655, 0.0553], ["Si", 0.3321, 0.4991, 0.0559], ["Si", 0.5002, 0.8333, 0.0562], ["Si", 0.4987, 0.3324, 0.0559], ["Si", 0.6661, 0.6665, 0.0565], ["Si", 0.8331, 0.9995, 0.056], ["Si", 0.6664, 0.1667, 0.0563], ["Si", 0.833, 0.4998, 0.0557], ["Si", 0.0, 0.833, 0.0553], ["Si", 0.0002, 0.3347, 0.0551], ["C", 0.1667, 0.5, 0.0698], ["C", 0.3333, 0.8333, 0.0698], ["C", 0.1667, 1.0, 0.0698], ["C", 0.3333, 0.3333, 0.0698], ["C", 0.5, 0.6667, 0.0698], ["C", 0.5, 0.1667, 0.0698], ["C", 0.6667, 0.5, 0.0698], ["C", 0.8333, 0.8333, 0.0698], ["C", 0.6667, 1.0, 0.0698], ["C", 0.8333, 0.3333, 0.0698], ["C", 0.0, 0.6667, 0.0698], ["C", 0.0, 0.1667, 0.0698], ["Si", 0.1667, 0.5, 0.1119], ["Si", 0.3333, 0.8333, 0.1119], ["Si", 0.1667, 1.0, 0.1119], ["Si", 0.3333, 0.3333, 0.1119], ["Si", 0.5, 0.6667, 0.1119], ["Si", 0.5, 0.1667, 0.1119], ["Si", 0.6667, 0.5, 0.1119], ["Si", 0.8333, 0.8333, 0.1119], ["Si", 0.6667, 1.0, 0.1119], ["Si", 0.8333, 0.3333, 0.1119], ["Si", 0.0, 0.6667, 0.1119], ["Si", 0.0, 0.1667, 0.1119], ["C", 0.1667, 0.6667, 0.1259], ["C", 0.3333, 0.0, 0.1259], ["C", 0.1667, 0.1667, 0.1259], ["C", 0.3333, 0.5, 0.1259], ["C", 0.5, 0.8333, 0.1259], ["C", 0.5, 0.3333, 0.1259], ["C", 0.6667, 0.6667, 0.1259], ["C", 0.8333, 0.0, 0.1259], ["C", 0.6667, 0.1667, 0.1259], ["C", 0.8333, 0.5, 0.1259], ["C", 0.0, 0.8333, 0.1259], ["C", 0.0, 0.3333, 0.1259], ["Si", 0.1667, 0.6667, 0.1679], ["Si", 0.3333, 0.0, 0.1679], ["Si", 0.1667, 0.1667, 0.1679], ["Si", 0.3333, 0.5, 0.1679], ["Si", 0.5, 0.8333, 0.1679], ["Si", 0.5, 0.3333, 0.1679], ["Si", 0.6667, 0.6667, 0.1679], ["Si", 0.8333, 0.0, 0.1679], ["Si", 0.6667, 0.1667, 0.1679], ["Si", 0.8333, 0.5, 0.1679], ["Si", 0.0, 0.8333, 0.1679], ["Si", 0.0, 0.3333, 0.1679], ["C", 1.0, 0.5, 0.1817], ["C", 0.1667, 0.8333, 0.1817], ["C", 0.0, 0.0, 0.1817], ["C", 0.1667, 0.3333, 0.1817], ["C", 0.3333, 0.6667, 0.1817], ["C", 0.3333, 0.1667, 0.1817], ["C", 0.5, 0.5, 0.1817], ["C", 0.6667, 0.8333, 0.1817], ["C", 0.5, 1.0, 0.1817], ["C", 0.6667, 0.3333, 0.1817], ["C", 0.8333, 0.6667, 0.1817], ["C", 0.8333, 0.1667, 0.1817], ["Si", 1.0, 0.5, 0.2238], ["Si", 0.1667, 0.8333, 0.2238], ["Si", 0.0, 0.0, 0.2238], ["Si", 0.1667, 0.3333, 0.2238], ["Si", 0.3333, 0.6667, 0.2238], ["Si", 0.3333, 0.1667, 0.2238], ["Si", 0.5, 0.5, 0.2238], ["Si", 0.6667, 0.8333, 0.2238], ["Si", 0.5, 1.0, 0.2238], ["Si", 0.6667, 0.3333, 0.2238], ["Si", 0.8333, 0.6667, 0.2238], ["Si", 0.8333, 0.1667, 0.2238], ["C", 0.1667, 0.6667, 0.2378], ["C", 0.3333, 0.0, 0.2378], ["C", 0.1667, 0.1667, 0.2378], ["C", 0.3333, 0.5, 0.2378], ["C", 0.5, 0.8333, 0.2378], ["C", 0.5, 0.3333, 0.2378], ["C", 0.6667, 0.6667, 0.2378], ["C", 0.8333, 0.0, 0.2378], ["C", 0.6667, 0.1667, 0.2378], ["C", 0.8333, 0.5, 0.2378], ["C", 0.0, 0.8333, 0.2378], ["C", 0.0, 0.3333, 0.2378], ["H", 0.1667, 0.6667, 0.2616], ["H", 0.3333, 0.0, 0.2616], ["H", 0.1667, 0.1667, 0.2616], ["H", 0.3333, 0.5, 0.2616], ["H", 0.5, 0.8333, 0.2616], ["H", 0.5, 0.3333, 0.2616], ["H", 0.6667, 0.6667, 0.2616], ["H", 0.8333, 0.0, 0.2616], ["H", 0.6667, 0.1667, 0.2616], ["H", 0.8333, 0.5, 0.2616], ["H", 0.0, 0.8333, 0.2616], ["H", 0.0, 0.3333, 0.2616], ["Ga", 0.3205, 0.0186, 0.6723], ["O", 0.3708, 0.685, 0.7999], ["O", 0.0501, 0.2368, 0.7025], ["Ga", 0.1686, 0.8398, 0.8681], ["O", 0.1167, 0.386, 0.8392], ["O", 0.1879, 0.0574, 0.696], ["O", 0.9794, 0.8183, 0.7993], ["O", 0.4998, 0.026, 0.6452], ["O", 0.6869, 0.2952, 0.7491], ["Ga", 0.0169, 0.0099, 0.7948], ["O", 0.4629, 0.8382, 0.9169], ["O", 0.3861, 0.2637, 0.8562], ["Ga", 0.8759, 0.1648, 0.6831], ["Ga", 0.1921, 0.5395, 0.7828], ["Ga", 0.7154, 0.6392, 0.766], ["Ga", 0.4638, 0.5178, 0.8929], ["O", 0.7296, 0.5272, 0.8503], ["O", 0.8433, 0.6819, 0.6471], ["O", 0.99, 0.6908, 0.8553], ["Al", 0.8372, 0.5571, 0.8849], ["Ga", 0.3822, 0.8136, 0.8285], ["Ga", 0.1313, 0.5435, 0.7209], ["Ga", 0.1894, 0.2111, 0.6758], ["O", 0.9101, 0.7046, 0.9134], ["O", 0.8305, 0.9305, 0.9124], ["O", 0.5014, 0.0058, 0.9646], ["Ga", 0.5353, 0.3817, 0.6783], ["O", 0.4252, 0.5346, 0.8545], ["O", 0.1893, 0.8447, 0.6455], ["O", 0.7999, 0.6523, 0.9637], ["O", 0.0475, 0.328, 0.7832], ["O", 0.5198, 0.2383, 0.8049], ["O", 0.0273, 0.5325, 0.6454], ["Ga", 0.0444, 0.6947, 0.9384], ["O", 0.4828, 0.0263, 0.7476], ["O", 0.8093, 0.1804, 0.6458], ["O", 0.4964, 0.5033, 0.6462], ["Ga", 0.6434, 0.168, 0.9413], ["O", 0.7762, 0.1745, 0.9143], ["Ga", 0.8223, 0.9297, 0.7309], ["O", 0.6791, 0.4224, 0.9066], ["O", 0.1595, 0.9955, 0.8801], ["O", 0.9965, 0.0219, 0.6466], ["O", 0.3399, 0.6792, 0.9653], ["O", 0.6193, 0.6452, 0.9187], ["O", 0.5639, 0.8347, 0.838], ["O", 0.8797, 0.7985, 0.7], ["Ga", 0.2745, 0.3488, 0.8359], ["O", 0.0132, 0.0513, 0.7528], ["Ga", 0.5143, 0.2604, 0.7636], ["Al", 0.8808, 0.6476, 0.6845], ["Al", 0.3377, 0.5094, 0.6657], ["O", 0.8738, 0.0488, 0.8064], ["O", 0.308, 0.863, 0.6949], ["O", 0.1843, 0.1416, 0.8153], ["O", 0.4094, 0.3437, 0.9131], ["O", 0.0741, 0.1674, 0.9119], ["Ga", 0.4931, 0.2491, 0.8903], ["O", 0.7891, 0.9745, 0.6934], ["O", 0.8127, 0.1518, 0.9651], ["O", 0.9989, 0.5355, 0.9615], ["Ga", 0.6763, 0.3497, 0.8309], ["Ga", 0.9908, 0.9861, 0.888], ["O", 0.9312, 0.4545, 0.8797], ["O", 0.7261, 0.4859, 0.6991], ["Ga", 0.9447, 0.2478, 0.8186], ["O", 0.1886, 0.682, 0.7517], ["O", 0.6626, 0.8162, 0.9635], ["Ga", 0.0339, 0.5298, 0.8416], ["Ga", 0.8325, 0.8672, 0.6668], ["Al", 0.802, 0.7943, 0.939], ["Ga", 0.3644, 0.4089, 0.7597], ["O", 0.3118, 0.1631, 0.9626], ["O", 0.247, 0.5718, 0.6903], ["O", 0.9532, 0.4007, 0.7325], ["O", 0.4932, 0.4961, 0.9653], ["O", 0.3636, 0.383, 0.6909], ["O", 0.4903, 0.1905, 0.6877], ["Ga", 0.3126, 0.8722, 0.7354], ["Ga", 0.9008, 0.1097, 0.9334], ["O", 0.3154, 0.9423, 0.8357], ["O", 0.6735, 0.8277, 0.6445], ["O", 0.0894, 0.6214, 0.8031], ["O", 0.3262, 0.2162, 0.7541], ["O", 0.3075, 0.1575, 0.6451], ["Ga", 0.8489, 0.7177, 0.8319], ["Ga", 0.1741, 0.0552, 0.736], ["O", 0.6922, 0.7799, 0.7513], ["O", 0.3387, 0.6582, 0.6433], ["O", 0.4672, 0.1022, 0.9169], ["O", 0.5579, 0.4596, 0.7562], ["Al", 0.6302, 0.1823, 0.6653], ["O", 0.8722, 0.6059, 0.7571], ["Ga", 0.7589, 0.9574, 0.8402], ["O", 0.2032, 0.7833, 0.9095], ["Al", 0.8185, 0.4557, 0.7308], ["O", 0.1913, 0.8477, 0.962], ["O", 0.7267, 0.1905, 0.6976], ["O", 0.0254, 0.6303, 0.6986], ["Al", 0.3651, 0.9223, 0.9345], ["O", 0.3724, 0.4425, 0.8009], ["O", 0.8552, 0.3662, 0.8227], ["Ga", 0.7982, 0.2546, 0.8779], ["Ga", 0.3084, 0.6916, 0.8957], ["Ga", 0.9873, 0.2476, 0.7454], ["O", 0.6546, 0.3274, 0.9634], ["O", 0.956, 0.9658, 0.9622], ["Ga", 0.5024, 0.6333, 0.818], ["O", 0.7974, 0.0934, 0.7458], ["O", 0.8479, 0.1422, 0.8558], ["O", 0.6191, 0.2237, 0.8633], ["O", 0.6851, 0.6683, 0.8068], ["Al", 0.6609, 0.1284, 0.7342], ["Ga", 0.2397, 0.25, 0.9371], ["Ga", 0.4869, 0.6986, 0.9408], ["O", 0.156, 0.3218, 0.9627], ["Al", 0.0509, 0.7252, 0.7743], ["O", 0.8639, 0.8744, 0.8548], ["Ga", 0.1834, 0.6851, 0.6681], ["Ga", 0.6273, 0.4782, 0.9416], ["O", 0.2426, 0.6943, 0.858], ["Ga", 0.3441, 0.1256, 0.8273], ["O", 0.1878, 0.346, 0.6461], ["O", 0.6589, 0.34, 0.6451], ["O", 0.3322, 0.5526, 0.9127], ["O", 0.1711, 0.9015, 0.7551], ["O", 0.2456, 0.4732, 0.7474]]}, "structure_after_r2scan": {"lattice_angstrom": [[9.228, 5.328, 0.0], [-9.228, 5.328, 0.0], [0.0, 0.0, 44.999]], "sites_fractional": [["Si", 0.0071, 0.5072, 0.6104], ["Si", 0.1719, 0.8358, 0.6091], ["Si", 0.0019, 0.0063, 0.6096], ["Si", 0.1709, 0.3357, 0.6088], ["Si", 0.337, 0.6676, 0.6074], ["Si", 0.3311, 0.1662, 0.6087], ["Si", 0.5038, 0.5032, 0.6089], ["Si", 0.669, 0.8335, 0.609], ["Si", 0.5012, 0.003, 0.6087], ["Si", 0.6672, 0.337, 0.6086], ["Si", 0.837, 0.6692, 0.6101], ["Si", 0.8327, 0.1696, 0.6089], ["C", 0.1707, 0.6703, 0.5944], ["C", 0.335, 0.0023, 0.5948], ["C", 0.1672, 0.1689, 0.5948], ["C", 0.3364, 0.5009, 0.5943], ["C", 0.5031, 0.8367, 0.5954], ["C", 0.4997, 0.3343, 0.5954], ["C", 0.6705, 0.6674, 0.595], ["C", 0.8348, 0.0034, 0.5953], ["C", 0.6677, 0.1699, 0.5948], ["C", 0.8367, 0.5028, 0.5962], ["C", 0.0032, 0.8373, 0.5965], ["C", 0.0028, 0.3363, 0.5965], ["Si", 0.1671, 0.6673, 0.553], ["Si", 0.3335, 0.0002, 0.553], ["Si", 0.1664, 0.1668, 0.553], ["Si", 0.3338, 0.4997, 0.5528], ["Si", 0.5006, 0.8341, 0.5532], ["Si", 0.4997, 0.3334, 0.5532], ["Si", 0.6674, 0.6664, 0.5532], ["Si", 0.8336, 0.0006, 0.5533], ["Si", 0.6667, 0.1671, 0.553], ["Si", 0.834, 0.5007, 0.5536], ["Si", 0.0004, 0.834, 0.5537], ["Si", 0.0005, 0.3339, 0.5537], ["C", 0.1667, 0.5, 0.5392], ["C", 0.3333, 0.8333, 0.5392], ["C", 0.1667, 1.0, 0.5392], ["C", 0.3333, 0.3333, 0.5392], ["C", 0.5, 0.6667, 0.5392], ["C", 0.5, 0.1667, 0.5392], ["C", 0.6667, 0.5, 0.5392], ["C", 0.8333, 0.8333, 0.5392], ["C", 0.6667, 1.0, 0.5392], ["C", 0.8333, 0.3333, 0.5392], ["C", 0.0, 0.6667, 0.5392], ["C", 0.0, 0.1667, 0.5392], ["Si", 0.1667, 0.5, 0.4971], ["Si", 0.3333, 0.8333, 0.4971], ["Si", 0.1667, 1.0, 0.4971], ["Si", 0.3333, 0.3333, 0.4971], ["Si", 0.5, 0.6667, 0.4971], ["Si", 0.5, 0.1667, 0.4971], ["Si", 0.6667, 0.5, 0.4971], ["Si", 0.8333, 0.8333, 0.4971], ["Si", 0.6667, 1.0, 0.4971], ["Si", 0.8333, 0.3333, 0.4971], ["Si", 0.0, 0.6667, 0.4971], ["Si", 0.0, 0.1667, 0.4971], ["C", 0.1667, 0.6667, 0.4831], ["C", 0.3333, 0.0, 0.4831], ["C", 0.1667, 0.1667, 0.4831], ["C", 0.3333, 0.5, 0.4831], ["C", 0.5, 0.8333, 0.4831], ["C", 0.5, 0.3333, 0.4831], ["C", 0.6667, 0.6667, 0.4831], ["C", 0.8333, 0.0, 0.4831], ["C", 0.6667, 0.1667, 0.4831], ["C", 0.8333, 0.5, 0.4831], ["C", 0.0, 0.8333, 0.4831], ["C", 0.0, 0.3333, 0.4831], ["Si", 0.1667, 0.6667, 0.4411], ["Si", 0.3333, 0.0, 0.4411], ["Si", 0.1667, 0.1667, 0.4411], ["Si", 0.3333, 0.5, 0.4411], ["Si", 0.5, 0.8333, 0.4411], ["Si", 0.5, 0.3333, 0.4411], ["Si", 0.6667, 0.6667, 0.4411], ["Si", 0.8333, 0.0, 0.4411], ["Si", 0.6667, 0.1667, 0.4411], ["Si", 0.8333, 0.5, 0.4411], ["Si", 0.0, 0.8333, 0.4411], ["Si", 0.0, 0.3333, 0.4411], ["C", 1.0, 0.5, 0.4273], ["C", 0.1667, 0.8333, 0.4273], ["C", 0.0, 0.0, 0.4273], ["C", 0.1667, 0.3333, 0.4273], ["C", 0.3333, 0.6667, 0.4273], ["C", 0.3333, 0.1667, 0.4273], ["C", 0.5, 0.5, 0.4273], ["C", 0.6667, 0.8333, 0.4273], ["C", 0.5, 1.0, 0.4273], ["C", 0.6667, 0.3333, 0.4273], ["C", 0.8333, 0.6667, 0.4273], ["C", 0.8333, 0.1667, 0.4273], ["Si", 1.0, 0.5, 0.3852], ["Si", 0.1667, 0.8333, 0.3852], ["Si", 0.0, 0.0, 0.3852], ["Si", 0.1667, 0.3333, 0.3852], ["Si", 0.3333, 0.6667, 0.3852], ["Si", 0.3333, 0.1667, 0.3852], ["Si", 0.5, 0.5, 0.3852], ["Si", 0.6667, 0.8333, 0.3852], ["Si", 0.5, 1.0, 0.3852], ["Si", 0.6667, 0.3333, 0.3852], ["Si", 0.8333, 0.6667, 0.3852], ["Si", 0.8333, 0.1667, 0.3852], ["C", 0.1667, 0.6667, 0.3712], ["C", 0.3333, 0.0, 0.3712], ["C", 0.1667, 0.1667, 0.3712], ["C", 0.3333, 0.5, 0.3712], ["C", 0.5, 0.8333, 0.3712], ["C", 0.5, 0.3333, 0.3712], ["C", 0.6667, 0.6667, 0.3712], ["C", 0.8333, 0.0, 0.3712], ["C", 0.6667, 0.1667, 0.3712], ["C", 0.8333, 0.5, 0.3712], ["C", 0.0, 0.8333, 0.3712], ["C", 0.0, 0.3333, 0.3712], ["H", 0.1667, 0.6667, 0.3474], ["H", 0.3333, 0.0, 0.3474], ["H", 0.1667, 0.1667, 0.3474], ["H", 0.3333, 0.5, 0.3474], ["H", 0.5, 0.8333, 0.3474], ["H", 0.5, 0.3333, 0.3474], ["H", 0.6667, 0.6667, 0.3474], ["H", 0.8333, 0.0, 0.3474], ["H", 0.6667, 0.1667, 0.3474], ["H", 0.8333, 0.5, 0.3474], ["H", 0.0, 0.8333, 0.3474], ["H", 0.0, 0.3333, 0.3474], ["Si", 0.9997, 0.5037, 0.9978], ["Si", 0.171, 0.8339, 0.9991], ["Si", 0.991, 0.9922, 0.9988], ["Si", 0.1633, 0.3285, 0.9985], ["Si", 0.3308, 0.6636, 0.0009], ["Si", 0.3263, 0.1632, 0.9986], ["Si", 0.496, 0.4958, 0.0013], ["Si", 0.6633, 0.8287, 0.001], ["Si", 0.4989, 0.997, 0.0014], ["Si", 0.6626, 0.3287, 0.0006], ["Si", 0.8261, 0.6607, 0.0005], ["Si", 0.8312, 0.1628, 0.0013], ["C", 0.1653, 0.6661, 0.0138], ["C", 0.3327, 0.9999, 0.0135], ["C", 0.1596, 0.1605, 0.0132], ["C", 0.3293, 0.4955, 0.0139], ["C", 0.4987, 0.8309, 0.0145], ["C", 0.4961, 0.3287, 0.0137], ["C", 0.6634, 0.6634, 0.015], ["C", 0.8297, 0.996, 0.0145], ["C", 0.6651, 0.1646, 0.0143], ["C", 0.8301, 0.4965, 0.0133], ["C", 0.9985, 0.8286, 0.0121], ["C", 0.9986, 0.3343, 0.0123], ["Si", 0.1661, 0.6664, 0.0557], ["Si", 0.3328, 0.9999, 0.0557], ["Si", 0.165, 0.1653, 0.0553], ["Si", 0.3322, 0.4988, 0.0558], ["Si", 0.5, 0.8329, 0.0563], ["Si", 0.499, 0.3323, 0.0558], ["Si", 0.6661, 0.6661, 0.0564], ["Si", 0.8329, 0.9992, 0.0562], ["Si", 0.6664, 0.1665, 0.0562], ["Si", 0.8329, 0.4994, 0.0557], ["Si", 0.0001, 0.8326, 0.0553], ["Si", 0.0003, 0.3342, 0.0552], ["C", 0.1667, 0.5, 0.0698], ["C", 0.3333, 0.8333, 0.0698], ["C", 0.1667, 1.0, 0.0698], ["C", 0.3333, 0.3333, 0.0698], ["C", 0.5, 0.6667, 0.0698], ["C", 0.5, 0.1667, 0.0698], ["C", 0.6667, 0.5, 0.0698], ["C", 0.8333, 0.8333, 0.0698], ["C", 0.6667, 1.0, 0.0698], ["C", 0.8333, 0.3333, 0.0698], ["C", 0.0, 0.6667, 0.0698], ["C", 0.0, 0.1667, 0.0698], ["Si", 0.1667, 0.5, 0.1119], ["Si", 0.3333, 0.8333, 0.1119], ["Si", 0.1667, 1.0, 0.1119], ["Si", 0.3333, 0.3333, 0.1119], ["Si", 0.5, 0.6667, 0.1119], ["Si", 0.5, 0.1667, 0.1119], ["Si", 0.6667, 0.5, 0.1119], ["Si", 0.8333, 0.8333, 0.1119], ["Si", 0.6667, 1.0, 0.1119], ["Si", 0.8333, 0.3333, 0.1119], ["Si", 0.0, 0.6667, 0.1119], ["Si", 0.0, 0.1667, 0.1119], ["C", 0.1667, 0.6667, 0.1259], ["C", 0.3333, 0.0, 0.1259], ["C", 0.1667, 0.1667, 0.1259], ["C", 0.3333, 0.5, 0.1259], ["C", 0.5, 0.8333, 0.1259], ["C", 0.5, 0.3333, 0.1259], ["C", 0.6667, 0.6667, 0.1259], ["C", 0.8333, 0.0, 0.1259], ["C", 0.6667, 0.1667, 0.1259], ["C", 0.8333, 0.5, 0.1259], ["C", 0.0, 0.8333, 0.1259], ["C", 0.0, 0.3333, 0.1259], ["Si", 0.1667, 0.6667, 0.1679], ["Si", 0.3333, 0.0, 0.1679], ["Si", 0.1667, 0.1667, 0.1679], ["Si", 0.3333, 0.5, 0.1679], ["Si", 0.5, 0.8333, 0.1679], ["Si", 0.5, 0.3333, 0.1679], ["Si", 0.6667, 0.6667, 0.1679], ["Si", 0.8333, 0.0, 0.1679], ["Si", 0.6667, 0.1667, 0.1679], ["Si", 0.8333, 0.5, 0.1679], ["Si", 0.0, 0.8333, 0.1679], ["Si", 0.0, 0.3333, 0.1679], ["C", 1.0, 0.5, 0.1817], ["C", 0.1667, 0.8333, 0.1817], ["C", 0.0, 0.0, 0.1817], ["C", 0.1667, 0.3333, 0.1817], ["C", 0.3333, 0.6667, 0.1817], ["C", 0.3333, 0.1667, 0.1817], ["C", 0.5, 0.5, 0.1817], ["C", 0.6667, 0.8333, 0.1817], ["C", 0.5, 1.0, 0.1817], ["C", 0.6667, 0.3333, 0.1817], ["C", 0.8333, 0.6667, 0.1817], ["C", 0.8333, 0.1667, 0.1817], ["Si", 1.0, 0.5, 0.2238], ["Si", 0.1667, 0.8333, 0.2238], ["Si", 0.0, 0.0, 0.2238], ["Si", 0.1667, 0.3333, 0.2238], ["Si", 0.3333, 0.6667, 0.2238], ["Si", 0.3333, 0.1667, 0.2238], ["Si", 0.5, 0.5, 0.2238], ["Si", 0.6667, 0.8333, 0.2238], ["Si", 0.5, 1.0, 0.2238], ["Si", 0.6667, 0.3333, 0.2238], ["Si", 0.8333, 0.6667, 0.2238], ["Si", 0.8333, 0.1667, 0.2238], ["C", 0.1667, 0.6667, 0.2378], ["C", 0.3333, 0.0, 0.2378], ["C", 0.1667, 0.1667, 0.2378], ["C", 0.3333, 0.5, 0.2378], ["C", 0.5, 0.8333, 0.2378], ["C", 0.5, 0.3333, 0.2378], ["C", 0.6667, 0.6667, 0.2378], ["C", 0.8333, 0.0, 0.2378], ["C", 0.6667, 0.1667, 0.2378], ["C", 0.8333, 0.5, 0.2378], ["C", 0.0, 0.8333, 0.2378], ["C", 0.0, 0.3333, 0.2378], ["H", 0.1667, 0.6667, 0.2616], ["H", 0.3333, 0.0, 0.2616], ["H", 0.1667, 0.1667, 0.2616], ["H", 0.3333, 0.5, 0.2616], ["H", 0.5, 0.8333, 0.2616], ["H", 0.5, 0.3333, 0.2616], ["H", 0.6667, 0.6667, 0.2616], ["H", 0.8333, 0.0, 0.2616], ["H", 0.6667, 0.1667, 0.2616], ["H", 0.8333, 0.5, 0.2616], ["H", 0.0, 0.8333, 0.2616], ["H", 0.0, 0.3333, 0.2616], ["Ga", 0.3273, 0.0081, 0.6715], ["O", 0.3841, 0.672, 0.8012], ["O", 0.0567, 0.2222, 0.7022], ["Ga", 0.1788, 0.8263, 0.868], ["O", 0.1319, 0.3716, 0.8386], ["O", 0.1943, 0.0457, 0.6955], ["O", 0.996, 0.8047, 0.7995], ["O", 0.5016, 0.0202, 0.6453], ["O", 0.708, 0.2933, 0.7474], ["Ga", 0.0319, 0.9945, 0.7939], ["O", 0.4718, 0.8244, 0.9177], ["O", 0.3965, 0.2464, 0.8556], ["Ga", 0.8844, 0.1562, 0.6819], ["Ga", 0.2084, 0.5237, 0.7843], ["Ga", 0.7299, 0.6248, 0.7656], ["Ga", 0.4749, 0.5092, 0.8931], ["O", 0.7458, 0.5101, 0.8488], ["O", 0.8431, 0.6801, 0.6471], ["O", 0.0045, 0.6752, 0.8545], ["Al", 0.8488, 0.5397, 0.8842], ["Ga", 0.3976, 0.8005, 0.8297], ["Ga", 0.1545, 0.5254, 0.7236], ["Ga", 0.1938, 0.1987, 0.6747], ["O", 0.9212, 0.6836, 0.9117], ["O", 0.8378, 0.9217, 0.9123], ["O", 0.5056, 0.0004, 0.9647], ["Ga", 0.5385, 0.3696, 0.679], ["O", 0.4398, 0.5196, 0.8545], ["O", 0.1909, 0.8376, 0.6459], ["O", 0.8053, 0.6523, 0.9633], ["O", 0.0661, 0.3096, 0.7826], ["O", 0.5343, 0.2212, 0.8037], ["O", 0.0253, 0.53, 0.646], ["Ga", 0.052, 0.6849, 0.9382], ["O", 0.4948, 0.0231, 0.7463], ["O", 0.8105, 0.1741, 0.6455], ["O", 0.4972, 0.5016, 0.6458], ["Ga", 0.6532, 0.1611, 0.9416], ["O", 0.7838, 0.1626, 0.9141], ["Ga", 0.8303, 0.9118, 0.7295], ["O", 0.6854, 0.4122, 0.9057], ["O", 0.167, 0.9795, 0.8807], ["O", 0.9991, 0.0198, 0.6466], ["O", 0.3381, 0.6717, 0.9651], ["O", 0.6283, 0.6378, 0.9189], ["O", 0.5792, 0.8214, 0.8385], ["O", 0.8845, 0.7933, 0.6998], ["Ga", 0.2894, 0.3336, 0.8358], ["O", 0.023, 0.0367, 0.7523], ["Ga", 0.5312, 0.2476, 0.7618], ["Al", 0.8757, 0.6371, 0.6842], ["Al", 0.3405, 0.4997, 0.6649], ["O", 0.8898, 0.0324, 0.8067], ["O", 0.3052, 0.847, 0.6949], ["O", 0.2001, 0.1265, 0.8142], ["O", 0.4181, 0.3342, 0.9129], ["O", 0.0821, 0.1553, 0.9123], ["Ga", 0.5044, 0.2386, 0.8899], ["O", 0.7929, 0.9667, 0.6934], ["O", 0.8144, 0.1479, 0.965], ["O", 0.0012, 0.527, 0.9617], ["Ga", 0.6901, 0.3322, 0.8297], ["Ga", 0.9995, 0.9712, 0.889], ["O", 0.9413, 0.4363, 0.8789], ["O", 0.7227, 0.4775, 0.6991], ["Ga", 0.9609, 0.2315, 0.8181], ["O", 0.2032, 0.6735, 0.7518], ["O", 0.6609, 0.811, 0.9639], ["Ga", 0.0452, 0.5137, 0.8413], ["Ga", 0.8351, 0.8606, 0.6659], ["Al", 0.7968, 0.7921, 0.9407], ["Ga", 0.3791, 0.3942, 0.7601], ["O", 0.315, 0.1593, 0.9627], ["O", 0.2498, 0.5601, 0.6902], ["O", 0.9731, 0.3876, 0.7338], ["O", 0.4979, 0.4962, 0.9646], ["O", 0.3667, 0.3711, 0.6903], ["O", 0.4958, 0.1782, 0.6881], ["Ga", 0.3239, 0.8627, 0.7352], ["Ga", 0.9097, 0.1024, 0.9341], ["O", 0.3295, 0.9291, 0.8361], ["O", 0.6755, 0.8263, 0.6445], ["O", 0.1015, 0.6032, 0.8028], ["O", 0.3401, 0.2037, 0.7532], ["O", 0.3109, 0.1516, 0.6452], ["Ga", 0.8634, 0.7036, 0.8316], ["Ga", 0.1856, 0.0437, 0.7353], ["O", 0.7047, 0.7649, 0.7512], ["O", 0.3353, 0.6512, 0.6435], ["O", 0.4779, 0.0919, 0.9164], ["O", 0.571, 0.4461, 0.7571], ["Al", 0.6381, 0.1759, 0.665], ["O", 0.8865, 0.5941, 0.7574], ["Ga", 0.7744, 0.9416, 0.8403], ["O", 0.2144, 0.773, 0.9097], ["Al", 0.848, 0.4566, 0.7275], ["O", 0.1925, 0.8415, 0.9618], ["O", 0.7396, 0.1875, 0.697], ["O", 0.0021, 0.5989, 0.7014], ["Al", 0.3749, 0.9123, 0.9343], ["O", 0.385, 0.4296, 0.8011], ["O", 0.8689, 0.3468, 0.8222], ["Ga", 0.8084, 0.2366, 0.8772], ["Ga", 0.3175, 0.6801, 0.8965], ["Ga", 0.9919, 0.2259, 0.7455], ["O", 0.658, 0.3227, 0.963], ["O", 0.9534, 0.9665, 0.9626], ["Ga", 0.5178, 0.6204, 0.8181], ["O", 0.8025, 0.0766, 0.746], ["O", 0.8626, 0.1266, 0.8557], ["O", 0.6312, 0.2107, 0.8629], ["O", 0.7004, 0.658, 0.8066], ["Al", 0.6757, 0.1236, 0.7335], ["Ga", 0.2471, 0.2472, 0.9369], ["Ga", 0.4847, 0.6777, 0.9424], ["O", 0.1585, 0.3164, 0.9624], ["Al", 0.065, 0.7111, 0.774], ["O", 0.875, 0.856, 0.8556], ["Ga", 0.1852, 0.6732, 0.6682], ["Ga", 0.636, 0.4733, 0.9409], ["O", 0.2559, 0.6812, 0.8586], ["Ga", 0.3599, 0.1116, 0.8261], ["O", 0.1896, 0.3391, 0.646], ["O", 0.6575, 0.3321, 0.6454], ["O", 0.3392, 0.5382, 0.913], ["O", 0.183, 0.8911, 0.7553], ["O", 0.2737, 0.4751, 0.7486]]}, "definitions": "The barrier for holes is the channel's valence edge less the insulator's, and that for electrons is the insulator's conduction edge less the channel's. By our own rule, the glass's valence edge passes over one filled level for every 20 anions, which in oxides usually puts it 0.2 to 0.7 eV under the highest, and with nitrogen can put it further. Its conduction edge passes over up to as many empty levels that are spread over fewer than ten atoms.", "run_times": ["r²SCAN and HSE06 on the channel's crystal (8 atoms): 8 s on 16 vCPUs (Intel Xeon).", "melt, quench and vibrations of the glass with PET-MAD, 6 runs (125 atoms): 2,249 to 2,821 s each on 4 vCPUs (AMD EPYC).", "r²SCAN relaxation of the glass in the DFT code, 6 runs (125 atoms): 115 to 425 s each on 16 vCPUs (AMD EPYC, Intel Xeon).", "levels of the glass in the DFT code, once with HSE06 and twice with dielectric-dependent PBE0, 6 runs (125 atoms): 427 to 849 s each on 16 vCPUs (AMD EPYC, Intel Xeon).", "melt and quench of the insulator on the channel with PET-MAD, 10 runs (295 atoms): 1,095 to 3,168 s each on 16 vCPUs (AMD EPYC, Intel Xeon).", "r²SCAN relaxation of the stack in the DFT code, 10 runs (391 atoms): 249 to 512 s each on 16 vCPUs (Intel Xeon)."]}